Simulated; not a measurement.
{"formula": "TlHgICl2", "space_group": "P2_1/m", "property": "electric field gradients and quadrupole couplings", "method": {"name": "r²SCAN+rVV10", "program": "dft", "known_error": "These runs use's own PAW data, which differ from the ground state's."}, "notes": ["The gradients are for atoms at rest. Vzz is the tensor's principal value of largest size. A coupling is the size of eQVzz/h, for the isotope's tabulated quadrupole moment Q (Stone, IAEA, INDC(NDS)-0833, 2021). A site's number counts its element's sites in the structure's order.", "Spin–orbit coupling is left out, which can move the gradients at and beside Tl, Hg and I. In our tests it moved some heavy elements' by next to nothing, and Bi's in Bi₂Se₃ by over half.", "We haven't compared a gradient at Tl and Hg with measurement, so the known error doesn't cover it.", "The remaining notes are on the crystal's structure and ground state.", "Without spin–orbit coupling, the gap in r²SCAN+rVV10 of a halide of Tl or Pb is typically about 10% too narrow.", "With spin–orbit coupling a gap in r²SCAN+rVV10 is usually too narrow, so it needn't be nearer the real one than the gap without."], "caution": "Some of these results are doubtful; see the notes after them.", "structure": {"cell": {"a": 7.804, "b": 5.497, "c": 7.15, "beta": 92.52}, "sites": [["Tl", "2e", 0.269, 0.25, 0.2773], ["Hg", "2e", 0.0941, 0.25, 0.7879], ["I", "2e", 0.4327, 0.25, 0.7486], ["Cl", "2e", 0.8567, 0.25, 0.5407], ["Cl", "2e", 0.8761, 0.25, 0.0471]], "relaxed_in": "r²SCAN+rVV10", "starting_structure": "a calculated one from the Alexandria database"}, "values": {"sites": {"Tl": {"Vzz_1e21_V_per_m2": -4.06, "asymmetry": 0.96}, "Hg": {"Vzz_1e21_V_per_m2": 32.1, "asymmetry": 0.87, "Vzz_axis": "along b", "isotope": "201Hg", "quadrupole_coupling_size_MHz": 301, "highest_NQR_line_MHz": 168}, "I": {"Vzz_1e21_V_per_m2": 65.4, "asymmetry": 0.07, "isotope": "127I", "quadrupole_coupling_size_MHz": 1088, "highest_NQR_line_MHz": 326}, "Cl1": {"Vzz_1e21_V_per_m2": 12.4, "asymmetry": 0.25, "isotope": "35Cl", "quadrupole_coupling_size_MHz": 24.5, "highest_NQR_line_MHz": 12.4}, "Cl2": {"Vzz_1e21_V_per_m2": 8.53, "asymmetry": 0.49, "isotope": "35Cl", "quadrupole_coupling_size_MHz": 16.9, "highest_NQR_line_MHz": 8.76}}}, "ground_state": {"method": "r²SCAN+rVV10", "program": "dft", "energy_above_hull_meV_per_atom": 40, "magnetic_order": "none"}, "notes_on_the_results": {"notes": ["Where the asymmetry is near 1, Vzz's sign and axis say little.", "The remaining notes are on the crystal's structure and ground state.", "The crystal's relaxation moved far from the starting structure.", "The crystal's strongest bonds, judged by their lengths, formed layers before its relaxation, and now form a three-dimensional network."]}, "run_times": {"this_property": ["r²SCAN+rVV10 single point with electric field gradients (10 atoms, 120 k-points): 28 s on 4 vCPUs (Intel Xeon)."]}}